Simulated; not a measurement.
{"formula": "BaSr2RhO5", "space_group": "Immm", "property": "band gap and magnetic moments under pressure", "method": {"name": "r²SCAN, from cells of slightly less and more volume with the shape and atoms relaxed, at 0 K", "program": "dft", "known_error": "In our tests of r²SCAN on nine mostly stiff crystals without moments, the gap's dE/d ln V was on average 1.0 eV from the measured one and its dE/dP 7 meV per GPa, though a soft crystal's error per GPa can be many times that, and those tests say nothing of a magnet's slopes."}, "notes": ["The remaining notes are on the crystal's structure and ground state.", "r²SCAN can choose the wrong magnetic order, or give one to a crystal that really has none."], "caution": "Some of these results are doubtful; see the notes after them.", "values": {"gap_slope_with_pressure_meV_per_GPa": -3.5, "gap_slope_with_log_volume_eV": 0.41, "least_direct_gap_slope_with_log_volume_eV": -0.23, "log_moment_slope_with_log_volume": 0.86, "hydrostatic_bulk_modulus_GPa": 117}, "structure": {"cell": {"a": 3.821, "b": 6, "c": 11.838}, "sites": [["Ba", "2a", 0, 0, 0], ["Sr", "4j", 0.5, 0, 0.2867], ["Rh", "2c", 0.5, 0.5, 0], ["O", "2d", 0.5, 0, 0.5], ["O", "8l", 0, 0.2356, 0.3728]], "relaxed_in": "r²SCAN", "starting_structure": "a calculated one, made by putting other elements into a structure from the Materials Project or the Crystallography Open Database and relaxing it with the learned potential PET-OMat"}, "ground_state": {"method": "r²SCAN", "program": "dft", "energy_above_hull_meV_per_atom": 0, "band_gap_eV": 0.26, "magnetic_order": "antiferromagnetic"}, "notes_on_the_results": {"notes": ["With 1% less and more volume (steps of 0.01 in ln V), and the shape and atoms relaxed, in the same magnetic order, the pressure changes by +1.20 and −1.14 GPa, which is a bulk modulus of 117 GPa. Each 1% of volume changes a by 0.28%, b by 0.40% and c by 0.32%.", "The r²SCAN gap changes by −4 meV when squeezed and by +4 meV when stretched, so dE/d ln V is 0.41 eV and dE/dP is −3.5 meV per GPa.", "The least direct gap changes by +2 meV when squeezed and by −3 meV when stretched, so its dE/d ln V is −0.23 eV and its dE/dP is 1.9 meV per GPa.", "The integral of the spin density's size, which is 0.09 μB per atom, changes by −0.86% when squeezed and by +0.85% when stretched, so d ln m/d ln V is 0.86.", "A slope of under 1 eV in the volume is within the method's error, so even its sign is unsure.", "The remaining notes are on the crystal's structure and ground state.", "In its magnetic order, a distortion shifts atoms by up to 0.02 Å, which is averaged out in the structure that is given.", "Without a U, the gap in r²SCAN of a compound with moments on an open d shell can be several times too narrow.", "The ground state leaves out spin–orbit coupling, which is strong on Rh, and can change or remove the moments, and with them the order and any gap."]}, "run_times": {"this_property": ["r²SCAN relaxation in a fixed cell, 7 runs (36 atoms, 100 k-points, spin-polarised): from 35 s (1 step) to 74 s (4 steps) on 16 vCPUs (AMD EPYC), summing to 7.2 min.", "r²SCAN single point with band energies, 3 runs (36 atoms, 100 k-points, bands at 99 k-points, spin-polarised): 83 s to 1.8 min each on 16 vCPUs (AMD EPYC), summing to 4.6 min.", "Together these used 3.2 vCPU-hours."]}}